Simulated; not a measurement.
{"material": "amorphous SiO₂/largely crystalline HfO₂ with an oxide layer of 50% Al and 50% Po", "family": "dipole layers between amorphous silica and largely crystalline hafnia", "design": {"dopant": "Al", "codopant": "Po", "share": 50}, "added_cations_1e14_per_cm2": {"Al": 3.63, "Po": 3.63}, "method": "Learned potentials made this structure. NEP89 quenched the two films, and PET-MAD relaxed them, and then, with every mass set to 25 u, melted the middle of the stack at 5000 K, held it at 3200 K for 4.5 ps, cooled it to 1400 K in 9 ps and then to 100 K, and relaxed it. r²SCAN at 500 eV (PAW, Γ point, dipole correction) then relaxed it for up to 12 steps, towards 0.12 eV/Å. Atoms tagged 0 stayed where the potentials put them, and those tagged 2 moved as one body. The undoped stacks' and crystalline oxides' values were calculated beforehand in the DFT code, with the same PAW files. A threshold shift is the vacuum step of a blank, which is the same stack with a layer of HfO₂, less this stack's.", "check_against_measurements": "This method missed its check: for six elements, differences between mean shifts were 0.32 V off, where 0.25 was allowed and predicting no change gives 0.44. That supports a large change's direction, and not its size. The other quantities are unchecked. Measured with Al alone, in other stacks: +40 mV for each 10¹⁴/cm² (Suarez-Segovia et al., IEEE Electron Device Letters), and +0.12 V for 0.56 nm of its oxide (Zheng et al., IEEE Transactions on Electron Devices, 2022). No measured shift was compared for Po.", "limits": "There is no silicon channel, gate metal or fixed charge, and the layer was put at the interface by hand. The potentials have no explicit long-range electrostatics. PET-MAD's energies favour large dipoles more than r²SCAN's do, so it probably exaggerates differences between layers. The slab's free faces can set its gap. The melt's height is fixed by an assumed volume for each oxide, which the added thickness mostly repeats.", "note": "This is one small glass. Its step scatters from glass to glass by 0.6 to 1.2 V, depending on the layer, so only the mean of many is a prediction. A state's shares are as the DFT code divides it among the atoms, and another division would give other shares.", "zero_of_the_shifts": "The blank only adds HfO₂ to HfO₂, which should shift nothing, yet its vacuum step lies 0.26 ± 0.05 V from that of the stack with no layer, for an unknown cause. So the zero of these shifts is unsure by about that much, and those from the blank were mostly more negative than the measured ones.", "threshold_shift_of_all_cells_V": {"mean": -0.625, "standard_error": 0.078, "cells": 123, "mean_from_the_stack_with_no_layer": -0.358}, "r2SCAN": {"vacuum_step_hafnia_less_silica_eV": -0.986, "slab_gap_eV": 3.592, "highest_filled_state_shares": {"Si": 0.0, "O": 0.95, "Hf": 0.04, "Po": 0.01, "Al": 0.0}, "lowest_empty_state_shares": {"Si": 0.02, "O": 0.47, "Hf": 0.06, "Po": 0.45, "Al": 0.01}, "threshold_shift_V": -0.433, "largest_force_left_eV_per_angstrom": 0.098, "dopants": {"Al": {"effective_coordination_number": 4.4, "oxygen_bond_angstrom": 1.8, "share_of_its_oxygens_on_Si": 0.47, "share_of_its_oxygens_on_Hf": 0.47}, "Po": {"effective_coordination_number": 3.92, "oxygen_bond_angstrom": 2.111, "share_of_its_oxygens_on_Si": 0.33, "share_of_its_oxygens_on_Hf": 0.53}}, "Si_O_Si_bridges": 42, "oxygens_on_one_Si": 12, "O_O_bonds": 0}, "structure_from_the_learned_potentials": {"cell_angstrom": [10.5, 10.5, 29.0], "elements": "Si O O Si Si Si Si O O Si Si O Si O O O O O O Si O O Si O O O O Si O Si O Si O O O O O O Si O O O Si O Si O Si Si O Si O Si Si O O Si O O O O O O O Si O Si O O O O O O O O O Hf Hf Hf O O O Hf O Hf O Hf O Hf Hf Hf O O O Hf O O Hf Hf O O Hf Hf O O O Hf O O Hf O O Hf O O O O O Hf Hf O O Hf O O Hf O O Hf Hf O O O O O O O O O O O Hf O O O O O Po Al Al O Al O O Po O O Po O O O O O O Al Po O", "tags": "0001100000110101011101100110010111110111010011111000110111100100101010101212122222122221221121121121212111221112112121221122122221112112112111221111111111111111111111", "positions_angstrom": [[0.76, 0.581, 5.952], [4.452, 4.374, 8.118], [8.65, 3.185, 6.841], [4.134, 2.471, 11.14], [9.973, 4.708, 10.577], [4.683, 7.5, 6.652], [5.706, 1.906, 6.045], [0.191, 9.733, 6.659], [2.17, 0.05, 5.3], [8.631, 1.666, 6.252], [6.146, 7.033, 10.54], [2.123, 7.904, 10.313], [9.533, 9.768, 7.802], [9.671, 0.289, 14.651], [4.379, 6.017, 6.039], [0.579, 3.754, 11.321], [1.183, 1.844, 6.878], [1.582, 0.023, 10.821], [8.629, 4.554, 11.495], [9.508, 1.26, 13.332], [5.341, 3.475, 5.78], [5.603, 10.025, 9.326], [7.614, 5.281, 12.499], [3.704, 10.429, 7.555], [3.813, 7.754, 8.008], [2.23, 9.917, 13.309], [0.062, 6.204, 10.612], [9.352, 4.511, 7.445], [2.787, 3.875, 6.141], [0.859, 3.667, 12.933], [4.206, 8.718, 5.661], [10.09, 10.1, 16.113], [10.042, 9.973, 9.338], [6.825, 4.374, 13.602], [10.181, 0.393, 17.562], [6.905, 9.108, 14.184], [7.197, 1.58, 5.502], [8.256, 6.482, 13.342], [3.205, 4.344, 9.171], [6.375, 5.861, 11.62], [8.646, 0.603, 7.495], [3.59, 3.927, 10.672], [1.56, 3.396, 7.089], [2.054, 3.38, 8.634], [3.252, 7.185, 9.411], [2.427, 3.704, 13.421], [0.996, 7.297, 11.365], [2.776, 10.443, 11.908], [2.522, 5.786, 9.117], [7.62, 7.162, 7.8], [9.89, 1.242, 5.259], [4.726, 0.668, 8.585], [5.667, 9.844, 10.961], [3.181, 1.539, 12.095], [8.622, 8.436, 7.797], [0.043, 10.034, 10.876], [7.111, 6.768, 9.281], [4.164, 1.612, 9.765], [5.284, 0.532, 17.573], [9.582, 4.357, 9.041], [0.354, 4.46, 6.81], [10.46, 8.553, 11.56], [4.675, 0.869, 5.325], [4.265, 4.461, 6.494], [9.679, 0.416, 11.934], [3.661, 10.243, 5.93], [4.572, 6.918, 10.287], [8.454, 5.859, 7.216], [0.196, 4.906, 13.723], [5.608, 1.663, 7.662], [8.096, 1.968, 13.335], [6.298, 7.531, 6.913], [2.262, 6.311, 19.198], [6.747, 1.614, 23.739], [10.305, 3.419, 17.99], [5.309, 1.613, 22.213], [5.994, 10.256, 15.636], [0.065, 5.108, 22.209], [6.421, 10.362, 21.926], [9.192, 5.107, 23.677], [3.896, 6.868, 21.733], [0.059, 1.612, 22.21], [3.632, 8.527, 18.12], [5.307, 8.614, 22.219], [3.894, 10.366, 21.73], [7.894, 10.361, 23.311], [9.154, 3.353, 21.726], [4.069, 6.963, 19.492], [7.897, 6.86, 23.311], [7.898, 3.358, 23.309], [4.005, 9.508, 15.462], [2.539, 7.373, 15.169], [3.936, 8.618, 23.691], [9.15, 3.265, 19.638], [7.447, 4.054, 19.243], [9.147, 6.863, 21.726], [6.781, 2.04, 17.715], [4.292, 10.276, 19.146], [1.495, 8.613, 23.738], [10.184, 5.123, 20.051], [2.644, 6.863, 23.315], [6.541, 5.09, 17.773], [6.43, 3.361, 21.918], [0.014, 1.597, 20.012], [7.485, 3.689, 16.681], [4.12, 3.337, 19.573], [1.181, 3.36, 21.918], [6.753, 5.109, 23.739], [1.275, 1.847, 18.098], [7.736, 6.35, 16.347], [2.267, 3.522, 18.847], [2.646, 3.36, 23.312], [1.026, 5.282, 16.14], [5.38, 1.192, 14.29], [1.174, 6.862, 21.925], [5.09, 8.643, 20.152], [1.172, 10.364, 21.924], [9.154, 7.052, 19.591], [2.642, 10.364, 23.315], [9.188, 8.612, 23.681], [2.58, 0.708, 18.992], [9.351, 10.376, 19.494], [3.937, 1.613, 23.687], [3.903, 3.359, 21.729], [4.301, 7.625, 16.357], [6.422, 6.863, 21.927], [1.501, 5.11, 23.738], [0.058, 8.613, 22.211], [5.314, 5.11, 22.214], [8.895, 8.93, 16.117], [10.124, 7.032, 14.971], [10.342, 8.656, 20.129], [9.144, 10.363, 21.724], [4.944, 5.116, 20.092], [5.068, 1.606, 20.054], [6.748, 8.612, 23.741], [6.132, 8.48, 16.722], [7.452, 0.899, 16.289], [1.495, 1.616, 23.74], [8.042, 1.452, 19.205], [1.001, 5.2, 18.215], [5.204, 3.404, 17.929], [3.941, 5.111, 23.683], [9.188, 1.607, 23.684], [2.065, 2.129, 16.327], [4.108, 9.661, 11.43], [8.759, 8.424, 13.907], [2.388, 9.131, 14.85], [7.711, 7.935, 17.273], [1.609, 6.848, 12.763], [6.426, 1.714, 12.942], [4.412, 3.64, 15.143], [0.275, 2.262, 13.479], [4.8, 4.974, 13.617], [6.488, 8.458, 11.196], [7.355, 6.715, 18.774], [9.321, 5.172, 15.645], [4.761, 6.176, 17.715], [1.067, 9.584, 15.859], [5.157, 6.367, 14.968], [6.41, 0.521, 11.677], [10.002, 6.53, 17.905], [5.374, 2.884, 12.076], [1.236, 6.328, 14.478], [3.226, 2.06, 14.63], [8.332, 8.922, 18.643]]}, "structure_after_r2SCAN": {"cell_angstrom": [10.5, 10.5, 29.0], "elements": "Si O O Si Si Si Si O O Si Si O Si O O O O O O Si O O Si O O O O Si O Si O Si O O O O O O Si O O O Si O Si O Si Si O Si O Si Si O O Si O O O O O O O Si O Si O O O O O O O O O Hf Hf Hf O O O Hf O Hf O Hf O Hf Hf Hf O O O Hf O O Hf Hf O O Hf Hf O O O Hf O O Hf O O Hf O O O O O Hf Hf O O Hf O O Hf O O Hf Hf O O O O O O O O O O O Hf O O O O O Po Al Al O Al O O Po O O Po O O O O O O Al Po O", "tags": "0001100000110101011101100110010111110111010011111000110111100100101010101212122222122221221121121121212111221112112121221122122221112112112111221111111111111111111111", "positions_angstrom": [[0.76, 0.581, 5.952], [4.452, 4.374, 8.118], [8.65, 3.185, 6.841], [4.224, 2.537, 11.102], [10.009, 4.772, 10.547], [4.683, 7.5, 6.652], [5.706, 1.906, 6.045], [0.191, 9.733, 6.659], [2.17, 0.05, 5.3], [8.631, 1.666, 6.252], [6.133, 7.022, 10.521], [2.131, 7.944, 10.279], [9.533, 9.768, 7.802], [9.742, 0.404, 14.593], [4.379, 6.017, 6.039], [0.666, 3.896, 11.3], [1.183, 1.844, 6.878], [1.638, 0.107, 10.765], [8.687, 4.578, 11.477], [9.591, 1.355, 13.262], [5.341, 3.475, 5.78], [5.597, 10.016, 9.313], [7.713, 5.415, 12.431], [3.704, 10.429, 7.555], [3.813, 7.754, 8.008], [2.238, 10.06, 13.267], [0.032, 6.298, 10.528], [9.352, 4.511, 7.445], [2.787, 3.875, 6.141], [0.924, 3.773, 12.917], [4.206, 8.718, 5.661], [10.149, 10.191, 16.036], [10.079, 9.989, 9.317], [6.988, 4.624, 13.658], [10.308, 0.496, 17.471], [7.039, 9.226, 14.108], [7.197, 1.58, 5.502], [8.375, 6.787, 12.902], [3.199, 4.357, 9.162], [6.388, 5.816, 11.552], [8.646, 0.603, 7.495], [3.635, 3.976, 10.657], [1.56, 3.396, 7.089], [2.054, 3.38, 8.634], [3.246, 7.187, 9.4], [2.505, 3.814, 13.374], [0.999, 7.334, 11.322], [2.818, 10.544, 11.869], [2.504, 5.794, 9.105], [7.62, 7.162, 7.8], [9.89, 1.242, 5.259], [4.726, 0.668, 8.585], [5.692, 9.845, 10.945], [3.266, 1.623, 12.07], [8.622, 8.436, 7.797], [0.103, 10.095, 10.838], [7.103, 6.77, 9.269], [4.197, 1.64, 9.755], [5.387, 0.651, 17.458], [9.582, 4.357, 9.041], [0.354, 4.46, 6.81], [10.525, 8.632, 11.554], [4.675, 0.869, 5.325], [4.265, 4.461, 6.494], [9.727, 0.479, 11.878], [3.661, 10.243, 5.93], [4.555, 6.904, 10.287], [8.454, 5.859, 7.216], [0.215, 4.912, 13.788], [5.608, 1.663, 7.662], [8.177, 2.064, 13.245], [6.298, 7.531, 6.913], [2.372, 6.466, 19.1], [6.95, 1.711, 23.585], [10.458, 3.515, 17.839], [5.512, 1.71, 22.059], [6.097, 10.377, 15.534], [0.267, 5.205, 22.055], [6.624, 10.459, 21.772], [9.395, 5.204, 23.523], [4.098, 6.965, 21.58], [0.262, 1.709, 22.056], [3.721, 8.66, 18.038], [5.509, 8.711, 22.065], [4.096, 10.463, 21.576], [8.097, 10.458, 23.157], [9.356, 3.45, 21.572], [4.2, 7.088, 19.373], [8.1, 6.957, 23.157], [8.1, 3.454, 23.155], [4.076, 9.641, 15.353], [2.6, 7.498, 15.05], [4.139, 8.715, 23.537], [9.312, 3.37, 19.505], [7.605, 4.168, 19.193], [9.35, 6.96, 21.572], [6.895, 2.128, 17.654], [4.442, 10.378, 19.052], [1.698, 8.71, 23.584], [10.381, 5.232, 19.907], [2.847, 6.96, 23.161], [6.611, 5.21, 17.764], [6.633, 3.458, 21.764], [0.184, 1.693, 19.868], [7.653, 3.845, 16.671], [4.259, 3.401, 19.453], [1.384, 3.457, 21.764], [6.956, 5.206, 23.585], [1.402, 1.924, 17.991], [7.726, 6.471, 16.27], [2.421, 3.621, 18.695], [2.849, 3.457, 23.158], [1.315, 5.425, 16.101], [5.471, 1.3, 14.196], [1.376, 6.959, 21.771], [5.292, 8.739, 19.996], [1.374, 10.46, 21.77], [9.308, 7.12, 19.469], [2.845, 10.461, 23.161], [9.391, 8.71, 23.527], [2.773, 0.902, 18.922], [9.492, 10.461, 19.393], [4.14, 1.71, 23.533], [4.105, 3.456, 21.576], [4.365, 7.753, 16.234], [6.625, 6.96, 21.773], [1.703, 5.207, 23.584], [0.261, 8.71, 22.057], [5.516, 5.207, 22.06], [8.969, 9.031, 16.078], [10.133, 7.067, 14.919], [10.515, 8.717, 19.952], [9.346, 10.46, 21.57], [5.113, 5.205, 19.899], [5.3, 1.715, 19.893], [6.951, 8.709, 23.587], [6.189, 8.625, 16.649], [7.555, 1.032, 16.198], [1.698, 1.713, 23.586], [8.212, 1.556, 19.094], [1.258, 5.252, 18.091], [5.333, 3.509, 17.807], [4.144, 5.208, 23.529], [9.39, 1.704, 23.53], [2.196, 2.176, 16.217], [4.137, 9.717, 11.442], [8.883, 8.515, 13.848], [2.447, 9.243, 14.774], [7.748, 8.066, 17.204], [1.601, 6.836, 12.706], [6.527, 1.742, 12.837], [4.535, 3.773, 15.082], [0.392, 2.308, 13.368], [4.954, 5.086, 13.577], [6.462, 8.441, 11.19], [7.474, 6.84, 18.719], [9.402, 5.309, 15.897], [4.854, 6.308, 17.581], [1.11, 9.638, 15.774], [5.231, 6.564, 14.812], [6.489, 0.51, 11.624], [10.001, 6.393, 17.694], [5.499, 2.938, 11.995], [1.271, 6.37, 14.457], [3.339, 2.209, 14.54], [8.461, 9.009, 18.564]]}, "run_times": ["melt and quench of 2 cells with the learned potential PET-MAD, 64 runs (166 atoms): 2,505 to 5,119 s each on 4 vCPUs (AMD EPYC, Intel Xeon).", "r²SCAN relaxation, 127 runs (166 atoms): 404 to 3,787 s each on 16 vCPUs (AMD EPYC, Intel Xeon).", "HSE06 single point, 4 runs (166 atoms): 652 to 1,815 s each on 16 vCPUs (AMD EPYC, Intel Xeon)."]}